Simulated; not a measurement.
{"formula": "GeSi", "space_group": "F-43m", "property": "point defect", "of": {"defect": "Ag on Ge's site"}, "method": {"name": "HSE06 supercell at one k-point, with the atoms relaxed from where r²SCAN left them after a search in PBEsol, and corrected for its size, with r²SCAN's changes of energy in a larger supercell of 128 atoms", "program": "VASP 6.6.1, with our DFT code for the band gap and the permittivities, our DFT code for the step to the valence-band top, and pydefect 0.10.1 for the correction", "known_error": "Twelve levels of V to Ni in five semiconductors, none an oxide or halide, lay 0.2 eV too near the valence band on average and up to 0.75; those tests had no larger supercell, no relaxation in the hybrid and no 4d or 5d guest. This method failed a later check on impurities of many sorts, though it would have passed without the cases in Ge. It missed 11 of 52 measured levels, and we allowed at most a fifth. With each missed one put at a band edge, it was off by 17% of the gap on average, and a guess of mid-gap by 24%. That leaves out 54 more, which it hadn't settled or hadn't been run for. Of the 33 in hosts other than Ge it missed 2, and was off by 9%, against that guess's 24%. Any check of this hybrid's levels against measurement, here or in the notes, used r²SCAN's step from the supercell's highest filled level to the valence-band top. None was repeated with the hybrid's own step, which is used here. That step is calculated in our DFT code, and is taken to be the same in VASP."}, "notes": ["Only the nearest neighbours are listed, so longer bonds may be left out."], "caution": "Some of these results are doubtful; see the notes after them.", "structure": {"cell": {"a": 5.545}, "sites": [["Ge", "4a", 0, 0, 0], ["Si", "4c", 0.25, 0.25, 0.25]], "relaxed_in": "r²SCAN", "starting_structure": "a calculated one from the Materials Project"}, "values": {"host_band_gap_eV": 1.1, "stable_charges": null, "transition_levels": [{"charges": "+1/0", "above_valence_band_eV": null, "below_conduction_band_eV": null}, {"charges": "0/-1", "above_valence_band_eV": null, "below_conduction_band_eV": null}, {"charges": "-1/-2", "above_valence_band_eV": 0.94, "below_conduction_band_eV": 0.16}]}, "ground_state": {"method": "r²SCAN", "program": "our DFT code", "energy_above_hull_meV_per_atom": 13, "magnetic_order": "none"}, "notes_on_the_results": {"notes": ["Charges from +1 to −3 were calculated, in a supercell of 54 atoms whose images lie 11.8 Å apart. There, at one mean-value k-point, away from Γ, VASP relaxed 16 defect structures with PBEsol, and then, with r²SCAN, the best at each charge that the defect held. A relaxation stops, often at its first step in the second functional, once it is predicted to gain under 4 meV more in the first or 8 meV in the second, and that gain is counted. One that runs out of steps may have up to 50 meV left. The size correction (after Kumagai and Oba) uses a static permittivity of 13.0.", "VASP then relaxed the perfect cell and six of the defect's structures in HSE06, on the same lattice. The perfect cell's atoms hardly moved. The valence-band top is the perfect cell's highest level, moved by HSE06's own step from its k-point to the true top, and the gap of 1.1 eV is HSE06's by our DFT code. The step from the perfect cell's highest filled level to the valence-band top is 0.26 eV, by two HSE06 runs in our DFT code on r²SCAN's structures: the perfect supercell at its one k-point, and the crystal's own cell on a k-mesh. Having only one k-point shifts that level, usually downwards through the exact exchange, and counting the step from it cancels that error.", "With r²SCAN, VASP also relaxed the states that are stable or nearly so in a larger supercell, of 128 atoms whose images lie 15.7 Å apart, and corrected them likewise. That changed their energies by +0.15 eV at +1, +0.21 eV at −1 and +0.06 eV at −2. HSE06 wasn't run in that cell, and its energies at those charges are given the same changes. A still larger cell might move a level by up to as much again, either way.", "Not every state passed its checks in the larger supercell: at a charge of 0, not every run there finished and came to rest (in the form with the hole trapped). So that cell gives no settled energy at a charge of 0. Any figure for that charge is only rough, and takes its change from the nearest states that passed, as +0.19 eV at 0. That leaves the list of stable charges and the levels (+1/0) and (0/−1) unsettled.", "As the Fermi level rises through the gap, the defect's charge seems to go from +1 to 0, then −1, then −2. (+1/0) isn't settled, and came out 0.23 eV above the valence-band top and 0.87 eV below the conduction-band bottom. (0/−1) isn't settled, and came out 0.49 eV above the valence-band top and 0.61 eV below the conduction-band bottom. (−1/−2) lies 0.94 eV above the valence-band top and 0.16 eV below the conduction-band bottom.", "At a charge of −2, with one unpaired electron and 58% of the atoms' spin on one Ag and two Si, it has 4 Si at 2.35 to 2.38 Å, where Ge had 4 Si at 2.40 Å. At a charge of −1, it has 4 Si at 2.37 to 2.42 Å, where Ge had 4 Si at 2.40 Å. At a charge of 0, with one unpaired electron and 57% of the atoms' spin on one Ag and three Si, it has 4 Si at 2.39 to 2.49 Å, where Ge had 4 Si at 2.40 Å. At a charge of +1, it has 4 Si at 2.41 to 2.55 Å, where Ge had 4 Si at 2.40 Å.", "The defect's own relaxation in HSE06 gained 0.02 eV at +1, 0.01 eV at 0, 0.01 eV at −1, 0.00 eV at −2 and 0.01 eV at −3.", "No figures are given for its capture of an electron at a charge of 0, since the larger supercell changed the energies of the two charges very unequally, but the atoms' relaxation between them was calculated only in the smaller one.", "Where Ag has a partly filled d or f shell, its levels are less sure, since its starting structures and spins come from semilocal functionals, and a hybrid too can misplace such a shell. That near the conduction-band bottom, and at so high a charge, (−1/−2) may not lie in the gap at all, given the error of the correction for the cell's size.", "Another form of this crystal is 5 meV per atom lower, so this one may be unstable to a distortion that this supercell can't hold.", "The remaining notes are on the crystal's structure and ground state.", "At its size, the gap in r²SCAN is typically 20 to 40% too narrow, by our tests, and can be under half the real one."]}, "run_times": {"this_property": ["Our DFT code, r²SCAN single point (2 atoms, 6×6×6 k-mesh): 2 s on 4 vCPUs (AMD EPYC 9R05).", "Our DFT code, HSE06 single point with band energies (2 atoms, 7×7×7 k-mesh, bands at 3 k-points): 6 s on 16 vCPUs (AMD EPYC).", "Our DFT code, r²SCAN single point with band energies (2 atoms, 432 k-points, bands at 4 k-points): 3 s on 4 vCPUs (Intel Xeon 6975P-C).", "Our DFT code, r²SCAN DFPT Γ-point phonons, permittivity and Born charges with their ground state (2 atoms, 7×7×7 k-mesh, 10×10×10 k-mesh for the density and further k-points of its own for the field's response): 12 s on 4 vCPUs (Intel Xeon 6975P-C).", "pydefect, finite-size charge corrections, 32 runs: 2 to 3 s each on 4 vCPUs, summing to 84 s.", "Our DFT code, HSE06 single point of the perfect supercell for the step to the valence-band top (54 atoms, 1 k-point): 18 s on 16 vCPUs (Intel Xeon).", "Our DFT code, HSE06 single point with band edges for the step to the valence-band top (2 atoms, 576 k-points): 9 s on 16 vCPUs (Intel Xeon).", "Its runs, timed or not, include those on the perfect crystal, and the semilocal search for the defect's structures."]}}